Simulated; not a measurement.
{"formula": "CuTiSn2S5", "space_group": "Cmc2_1", "property": "electric field gradients and quadrupole couplings", "method": {"name": "r²SCAN+rVV10", "program": "dft", "known_error": "In our tests on 74 crystals, 83 quadrupole couplings of various elements lay typically 10% from the measured ones, and within 25% four times in five, though small ones can be far off."}, "notes": ["The gradients are for atoms at rest. Vzz is the tensor's principal value of largest size. A coupling is the size of eQVzz/h, for the isotope's tabulated quadrupole moment Q (Stone, IAEA, INDC(NDS)-0833, 2021). A site's number counts its element's sites in the structure's order.", "Spin–orbit coupling is left out, which can move the gradients at and beside Sn. In our tests it moved some heavy elements' by next to nothing, and Bi's in Bi₂Se₃ by over half."], "caution": "Some of these results are doubtful; see the notes after them.", "structure": {"cell": {"a": 3.623, "b": 16.453, "c": 12.204}, "sites": [["Cu", "4a", 0, 0.0812, 0], ["Ti", "4a", 0, 0.2918, 0.4323], ["Sn", "4a", 0, 0.3841, 0.795], ["Sn", "4a", 0, 0.3983, 0.17], ["S", "4a", 0, 0.0181, 0.1652], ["S", "4a", 0, 0.1372, 0.4399], ["S", "4a", 0, 0.2116, 0.06], ["S", "4a", 0, 0.225, 0.7873], ["S", "4a", 0, 0.4345, 0.3901]], "relaxed_in": "r²SCAN+rVV10", "starting_structure": "a calculated one from the Alexandria database"}, "values": {"sites": {"Cu": {"Vzz_1e21_V_per_m2": -4.02, "asymmetry": 0.83, "Vzz_axis": "towards a neighbouring S", "isotope": "63Cu", "quadrupole_coupling_size_MHz": 21.4, "highest_NQR_line_MHz": 11.8}, "Ti": {"Vzz_1e21_V_per_m2": 1.85, "asymmetry": 0.83, "isotope": "49Ti", "quadrupole_coupling_size_MHz": 11.0, "highest_NQR_line_MHz": 2.19}, "Sn1": {"Vzz_1e21_V_per_m2": 9.52, "asymmetry": 0.47}, "Sn2": {"Vzz_1e21_V_per_m2": -10.0, "asymmetry": 0.84}, "S1": {"Vzz_1e21_V_per_m2": 6.63, "asymmetry": 0.52, "isotope": "33S", "quadrupole_coupling_size_MHz": 11.1, "highest_NQR_line_MHz": 5.81}, "S2": {"Vzz_1e21_V_per_m2": -6.88, "asymmetry": 0.88, "isotope": "33S", "quadrupole_coupling_size_MHz": 11.5, "highest_NQR_line_MHz": 6.46}, "S3": {"Vzz_1e21_V_per_m2": 4.44, "asymmetry": 0.31, "isotope": "33S", "quadrupole_coupling_size_MHz": 7.45, "highest_NQR_line_MHz": 3.79}, "S4": {"Vzz_1e21_V_per_m2": 5.52, "asymmetry": 0.3, "isotope": "33S", "quadrupole_coupling_size_MHz": 9.26, "highest_NQR_line_MHz": 4.7}, "S5": {"Vzz_1e21_V_per_m2": 3.69, "asymmetry": 0.56, "isotope": "33S", "quadrupole_coupling_size_MHz": 6.19, "highest_NQR_line_MHz": 3.25}}}, "ground_state": {"method": "r²SCAN+rVV10", "program": "dft", "energy_above_hull_meV_per_atom": 79, "magnetic_order": "none"}, "notes_on_the_results": {"notes": ["By Löwdin's projections, Cu's d orbitals hold 9.68 electrons, and dxy + dx²−y² − (dxz + dyz)/2 − dz² is −0.05, with z along the axis of Vzz. These counts move charge from anions to cations, so they compare only between sites with like neighbours, and to about 0.03 electron. A positive imbalance makes Vzz more positive, but uneven p orbitals, which aren't counted, often outweigh it.", "At Ti, Sn1, Sn2, S1, S2, S3, S4 and S5, a coarser mesh of k-points may change the gradient by up to a quarter, or by 0.04 × 10²¹ V/m² where it is small.", "Where the asymmetry is near 1, Vzz's sign and axis say little.", "The remaining notes are on the crystal's structure and ground state.", "The crystal's relaxation moved far from the starting structure.", "The crystal's strongest bonds, judged by their lengths, formed layers before its relaxation, and now form a three-dimensional network."]}, "run_times": {"this_property": ["r²SCAN+rVV10 single point with electric field gradients, 2 runs (18 atoms): 25 s (240 k-points) and 56 s (640 k-points) on 16 vCPUs (AMD EPYC).", "r²SCAN+rVV10 single point (18 atoms, 240 k-points): 36 s on 16 vCPUs (AMD EPYC).", "Together these used 31 vCPU-minutes."]}}